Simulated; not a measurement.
{"layers_of": "CH3O", "formula": "CH3O", "series": "Only the coverage changes.", "face": "Mo₅Si₃(110)", "about": "Part of a network of reactions for the thermal atomic layer deposition of Mo5Si3 on itself. The slab was cut from the crystal at rev-vdW-DF2's lattice (a = 9.661, c = 4.905 Å), and is 6.8 Å thick, with its lowest 39% of atoms held and Si outermost. In rev-vdW-DF2 it had the lowest surface energy of 18 endings of 3 low-index faces that aren't polar, each in its smallest cell, at chemical potentials midway between those of the film's equilibria with its two neighbouring solids. In rev-vdW-DF2's tests of this slab with Cl, CO and an adatom, a finer k-mesh than the energies' moved an energy of adsorption by up to 0.01 eV (0.7%), a wider cell (where the site was the same) by 0.010 eV (0.5%), and more held layers by 0.11 eV (5.8%), where the percentages are of those energies' mean size.", "method": "Plane-wave PAW DFT in our DFT code. rev-vdW-DF2 made the structures and vibrations, from starts that learned potentials proposed, and r²SCAN+rVV10, optB88-vdW and RPBE are single points on those structures. optB88-vdW is close kin to rev-vdW-DF2, so their agreement shows little. RPBE has no dispersion, so it binds large fragments too weakly, to the slab and to each other. A star marks what is adsorbed. Energies are electronic, with no zero-point energy unless they say so. PET-MAD ran with D3 dispersion. The slab is Mo30Si24, with its lowest 21 atoms held, in a cell of 1.01 nm² by 25 Å, with a dipole correction. Its k-mesh is 2×2 shifted for structures and 3×3 for energies, which are extrapolated from a Gaussian smearing of 0.2 eV. Each energy had a search for lower electronic states. rev-vdW-DF2's also tested for a magnet, and the other methods have spin only where it found one. Each layer is the lowest that was found with every copy whole and touching the slab, and with no atom of the slab over about 1.8 Å from its site. It has to repeat with the cell, so an order that doesn't fit is missed. Copies may not come within bonding distance, of about 1.25 single bonds, except by metal, Si or B atoms, or as bare P. Nothing here tests a layer against breaking up, or against a compound of the film.", "known_errors": ["Against 9 binding energies of H, O and small molecules on Ru, Rh and Ir, derived from measurements, the mean absolute error was 0.33 eV (29% of the mean size) in rev-vdW-DF2, 0.49 (43%) in r²SCAN+rVV10, 0.33 (29%) in optB88-vdW and 0.29 (25%) in RPBE. In rev-vdW-DF2, all of them were too strong. RPBE's error is mostly that of NH₃ and two alkanes, which it binds too weakly or not at all. In rev-vdW-DF2, 7 differences between them of over 0.2 eV (0.61 on average) were 25% off, and 100% had the right sign. So rev-vdW-DF2 missed our pass mark (0.2 eV and 25%, with differences under 50% off and 85% right in sign). Trends between faces are barely tested. No measured case had a halogen, a precursor or a large ligand, or was on Mo or a compound.", "Against the 7 densest layers seen in vacuum on Ru and Rh, the mean absolute error was 0.10 of a layer (17% of the mean size) in rev-vdW-DF2, 0.14 (23%) in r²SCAN+rVV10, 0.10 (17%) in optB88-vdW and 0.08 (14%) in RPBE. Ours end where one more molecule binds by under 30 kT, partly at assumed temperatures, and Cl's and Br's were 56% and 31% too dense in rev-vdW-DF2, though slow sticking may limit the measured ones. Against 2 measured falls of binding with coverage on Ru, the mean absolute error was 0.18 eV (41% of the mean size) in rev-vdW-DF2, 0.15 (34%) in r²SCAN+rVV10, 0.18 (40%) in optB88-vdW and 0.07 (16%) in RPBE. So rev-vdW-DF2 met our pass mark (20% in the layers, and 0.2 eV and 50% in the falls). No measured case was of a large ligand, or on Mo or a compound.", "For 42 random fragments and faces, a search twice as long from another seed differed by 0.010 eV a copy on average over 216 counts (4% of their mean change with coverage), and 0.24 at worst, where no atom of the slab had moved by over 0.8 Å. Where one had, it was 0.037 eV a copy on average over 69 counts (11% of their mean change with coverage), and 0.23 at worst.", "In 54 random cases with no spin in the narrower cells, VASP's r²SCAN+rVV10 gave the changes in a copy's mean energy with coverage within 0.011 eV of this program's on average (2.4% of their mean size), and 0.05 eV at worst."], "search": "At each count the learned potential PET-MAD began 64 to 128 relaxations, of ordered and random arrangements and of changes to the lowest. Another learned potential also ranked the lowest, with short anneals. DFT relaxed up to 4 of each count, and a lower one may exist.", "reaction": "CH4(g) + H2O(g) → CH3O* + 1.5 H2(g)", "how_to_read": "A further copy's energy is the mean for those added since the row before. Structures have z from the clean slab's highest atom, and leave out H. Distances between copies leave out H. Only the last listed copy vibrates, with everything else still, and it needn't be a typical one.", "clean_face_in_rev-vdW-DF2": {"sides_Å": [[10.04, 0.0], [-0.74, 10.01]], "repeats_of_its_smallest_cell": 3, "work_function_eV": 4.92, "highest_atoms_Å": "Mo 1.76 9.10 -2.03; Mo 5.35 5.76 -2.03; Mo 8.95 2.43 -2.03; Mo 5.74 2.58 -2.03; Mo 8.59 9.25 -2.03; Mo 2.15 5.92 -2.03; Si 4.12 0.83 -0.90; Si 6.97 7.51 -0.90; Si 0.53 4.17 -0.90; Mo 3.24 3.49 -1.02; Mo 6.84 0.16 -1.02; Mo -0.35 6.83 -1.02; Mo 1.40 1.51 -1.02; Mo 4.26 8.19 -1.02; Mo 7.85 4.85 -1.02; Si 0.16 9.18 0.00; Si 3.75 5.84 0.00; Si 7.34 2.50 0.00; Si 1.95 7.51 0.00; Si 5.55 4.17 0.00; Si 9.14 0.83 0.00"}, "layers": [{"copies": 1, "per_nm²": 1.0, "each_further_copy_eV": {"rev-vdW-DF2": -0.1, "r²SCAN+rVV10": -0.05, "optB88-vdW": -0.21, "RPBE": 0.68, "range": "0.89 eV, 342% of their mean size (0.16 eV without RPBE)", "signs": "differ, but only by RPBE's"}, "in_rev-vdW-DF2": {"copies_by_their_bonds": {"O to 2 Mo": 1}, "bonds_to_the_slab_Å": {"O–Mo": "2.10"}, "mean_bader_charge_e": -0.56, "work_function_eV": 4.54, "largest_move_of_a_slab_atom_Å": 0.19, "the_last_copy's_wavenumbers_cm-1": "96 142 170 237 371 380 999 1114 1135 1404 1420 1423 2872 2962 3002", "structure_Å": "C 2.81 2.05 1.92; O 2.23 2.59 0.74"}}, {"copies": 2, "per_nm²": 2.0, "each_further_copy_eV": {"rev-vdW-DF2": -0.05, "r²SCAN+rVV10": 0.01, "optB88-vdW": -0.16, "RPBE": 0.75, "range": "0.91 eV, 375% of their mean size (0.17 eV without RPBE)", "signs": "differ, but only by RPBE's"}, "mean_of_all_copies_eV": {"rev-vdW-DF2": -0.07, "r²SCAN+rVV10": -0.02, "optB88-vdW": -0.19, "RPBE": 0.72}, "in_rev-vdW-DF2": {"copies_by_their_bonds": {"O to 2 Mo": 2}, "bonds_to_the_slab_Å": {"O–Mo": "2.10 to 2.11"}, "to_the_nearest_other_copy_Å": "4.17", "mean_bader_charge_e": -0.56, "work_function_eV": 4.25, "largest_move_of_a_slab_atom_Å": 0.18, "the_last_copy's_wavenumbers_cm-1": "93 143 180 256 367 388 999 1114 1134 1404 1419 1421 2857 2953 2993", "structure_Å": "C 2.86 2.00 1.91; O 2.24 2.58 0.77; C 9.34 5.31 1.89; O 8.70 5.91 0.76"}}, {"copies": 3, "per_nm²": 3.0, "each_further_copy_eV": {"rev-vdW-DF2": 0.01, "r²SCAN+rVV10": 0.06, "optB88-vdW": -0.11, "RPBE": 0.81, "range": "0.92 eV, 372% of their mean size (0.17 eV without RPBE)", "signs": "differ"}, "mean_of_all_copies_eV": {"rev-vdW-DF2": -0.05, "r²SCAN+rVV10": 0.01, "optB88-vdW": -0.16, "RPBE": 0.75}, "in_rev-vdW-DF2": {"copies_by_their_bonds": {"O to 2 Mo": 3}, "bonds_to_the_slab_Å": {"O–Mo": "2.12"}, "to_the_nearest_other_copy_Å": "4.14 to 4.15", "mean_bader_charge_e": -0.57, "work_function_eV": 3.99, "largest_move_of_a_slab_atom_Å": 0.18, "the_last_copy's_wavenumbers_cm-1": "102 145 180 266 363 387 996 1114 1133 1402 1416 1422 2852 2946 2985", "structure_Å": "C 2.93 1.94 1.88; O 2.26 2.56 0.78; C 5.78 8.61 1.88; O 5.12 9.23 0.78; C 9.38 5.28 1.88; O 8.71 5.90 0.78"}}, {"copies": 6, "per_nm²": 6.0, "each_further_copy_eV": {"rev-vdW-DF2": 0.24, "r²SCAN+rVV10": 0.3, "optB88-vdW": 0.12, "RPBE": 0.91, "range": "0.79 eV, 201% of their mean size (0.18 eV without RPBE)", "signs": "agree"}, "mean_of_all_copies_eV": {"rev-vdW-DF2": 0.1, "r²SCAN+rVV10": 0.15, "optB88-vdW": -0.02, "RPBE": 0.83}, "in_rev-vdW-DF2": {"copies_by_their_bonds": {"O to 2 Mo": 3, "O to 1 Si": 3}, "bonds_to_the_slab_Å": {"O–Mo": "2.11 to 2.14", "O–Si": "1.69"}, "to_the_nearest_other_copy_Å": "3.51", "mean_bader_charge_e": -0.69, "work_function_eV": 3.59, "largest_move_of_a_slab_atom_Å": 0.19, "the_last_copy_is_bonded": "O to 1 Si", "the_last_copy's_wavenumbers_cm-1": "100 110 115 162 282 488 1031 1128 1141 1410 1430 1441 2885 2953 2973", "structure_Å": "C 2.98 2.07 1.86; O 2.27 2.60 0.74; C 5.83 8.74 1.86; O 5.12 9.28 0.74; C 9.43 5.40 1.86; O 8.72 5.94 0.74; C 9.59 9.74 2.88; O 10.15 8.95 1.85; C 3.15 6.41 2.88; O 3.71 5.61 1.85; C 6.74 3.08 2.88; O 7.30 2.27 1.85"}}, {"copies": 8, "per_nm²": 8.0, "each_further_copy_eV": {"rev-vdW-DF2": 0.5, "r²SCAN+rVV10": 0.47, "optB88-vdW": 0.38, "RPBE": 1.69, "range": "1.31 eV, 172% of their mean size (0.12 eV without RPBE)", "signs": "agree"}, "mean_of_all_copies_eV": {"rev-vdW-DF2": 0.2, "r²SCAN+rVV10": 0.23, "optB88-vdW": 0.08, "RPBE": 1.04}, "in_rev-vdW-DF2": {"copies_by_their_bonds": {"O to 1 Si": 5, "O to 2 Mo": 3}, "bonds_to_the_slab_Å": {"O–Mo": "2.12 to 2.15", "O–Si": "1.68 to 1.72"}, "to_the_nearest_other_copy_Å": "2.68 to 3.32", "mean_bader_charge_e": -0.71, "work_function_eV": 3.59, "largest_move_of_a_slab_atom_Å": 0.21, "the_last_copy_is_bonded": "O to 1 Si", "the_last_copy's_wavenumbers_cm-1": "130 178 199 229 289 472 1005 1125 1144 1410 1430 1454 2932 2995 3013", "structure_Å": "C 3.15 1.87 1.74; O 2.36 2.49 0.73; C 0.37 8.42 2.78; O 0.74 9.33 1.75; C 5.77 8.48 1.79; O 5.14 9.18 0.72; C 6.49 1.79 2.67; O 7.26 2.60 1.79; C 9.42 5.09 1.76; O 8.75 5.83 0.74; C 9.81 1.48 2.70; O 9.10 0.62 1.81; C 6.18 5.18 2.69; O 5.35 4.48 1.78; C 2.72 5.17 2.75; O 3.16 6.12 1.78"}}, {"copies": 9, "per_nm²": 9.0, "each_further_copy_eV": {"rev-vdW-DF2": 1.09, "r²SCAN+rVV10": 1.11, "optB88-vdW": 0.91, "RPBE": 2.45, "range": "1.54 eV, 111% of their mean size (0.20 eV without RPBE)", "signs": "agree"}, "mean_of_all_copies_eV": {"rev-vdW-DF2": 0.3, "r²SCAN+rVV10": 0.33, "optB88-vdW": 0.17, "RPBE": 1.2}, "in_rev-vdW-DF2": {"copies_by_their_bonds": {"O to 1 Si": 5, "O to 2 Mo": 3, "O to 1 Mo and 1 Si": 1}, "bonds_to_the_slab_Å": {"O–Mo": "2.10 to 2.31", "O–Si": "1.66 to 1.76"}, "to_the_nearest_other_copy_Å": "2.62 to 3.29", "mean_bader_charge_e": -0.72, "work_function_eV": 3.44, "largest_move_of_a_slab_atom_Å": 0.75, "the_last_copy_is_bonded": "O to 1 Si", "the_last_copy's_wavenumbers_cm-1": "163 201 244 254 296 526 1041 1134 1164 1419 1439 1457 2917 2973 3009", "structure_Å": "C 6.66 1.73 2.72; O 7.47 2.48 1.81; C 2.81 5.06 2.65; O 3.43 5.96 1.75; C 9.49 5.28 1.78; O 8.75 5.87 0.72; C 5.58 8.32 1.78; O 5.06 9.13 0.72; C 3.39 1.79 1.70; O 2.56 2.44 0.75; C 8.62 8.81 2.90; O 7.96 9.70 2.03; C 2.42 8.49 2.80; O 1.60 7.94 1.78; C 0.26 1.92 2.30; O -0.11 1.72 0.92; C 6.21 5.06 2.65; O 5.45 4.24 1.77"}}, {"copies": 10, "per_nm²": 9.9, "mean_of_all_copies_eV": {"rev-vdW-DF2": 0.43, "r²SCAN+rVV10": 0.46, "optB88-vdW": 0.29, "RPBE": 1.35}, "in_rev-vdW-DF2": {"copies_by_their_bonds": {"O to 1 Si": 6, "O to 2 Mo": 3, "O to 2 Si": 1}, "bonds_to_the_slab_Å": {"O–Mo": "2.10 to 2.20", "O–Si": "1.66 to 1.84"}, "to_the_nearest_other_copy_Å": "2.49 to 3.00", "mean_bader_charge_e": -0.75, "work_function_eV": 3.08, "largest_move_of_a_slab_atom_Å": 1.37, "the_last_copy_is_bonded": "O to 1 Si", "the_last_copy's_wavenumbers_cm-1": "212 229 311 326 391 538 985 1122 1139 1390 1452 1459 2931 2993 3082", "structure_Å": "C 2.91 8.54 2.49; O 1.81 8.38 1.55; C 6.34 5.19 2.66; O 5.38 4.76 1.72; C 3.35 2.24 1.79; O 2.44 2.65 0.77; C 9.79 5.22 1.64; O 8.91 5.77 0.67; C 9.53 2.09 2.55; O 9.07 0.97 1.80; C 6.11 8.52 1.67; O 5.26 9.13 0.72; C 6.35 1.64 2.68; O 6.84 2.55 1.72; C 10.81 10.02 4.10; O 10.77 10.33 2.73; C 2.73 5.15 2.85; O 2.97 5.95 1.72; C 9.04 8.02 2.56; O 9.38 8.49 1.25"}}, {"copies": 12, "per_nm²": 11.9, "mean_of_all_copies_eV": {"rev-vdW-DF2": 0.8, "r²SCAN+rVV10": 0.81, "optB88-vdW": 0.67, "RPBE": 1.84}, "in_rev-vdW-DF2": {"copies_by_their_bonds": {"O to 1 Si": 6, "O to 1 Mo and 1 Si": 3, "O to 2 Mo": 2, "O to 2 Mo and 1 Si": 1}, "bonds_to_the_slab_Å": {"O–Mo": "2.08 to 2.35", "O–Si": "1.67 to 1.87"}, "to_the_nearest_other_copy_Å": "2.58 to 2.77", "mean_bader_charge_e": -0.76, "work_function_eV": 2.59, "largest_move_of_a_slab_atom_Å": 0.81, "the_last_copy_is_bonded": "O to 2 Mo and 1 Si", "the_last_copy's_wavenumbers_cm-1": "272 302 320 393 420 491 957 1115 1169 1396 1453 1483 3070 3164 3168", "structure_Å": "C 1.77 2.01 1.98; O 1.89 2.63 0.71; C 10.03 8.99 3.09; O 10.42 9.19 1.77; C 6.01 8.56 1.61; O 5.26 9.28 0.66; C 6.19 1.51 2.38; O 6.90 2.51 1.67; C 9.65 4.00 1.58; O 9.66 4.64 0.32; C 8.96 1.30 3.11; O 8.96 0.71 1.82; C 6.84 4.78 3.41; O 6.38 5.13 2.13; C 4.17 6.48 3.05; O 3.84 5.96 1.80; C 2.96 9.20 1.99; O 2.84 8.26 0.93; C 1.30 5.98 3.36; O 1.19 6.46 2.05; C 4.08 3.46 2.39; O 4.57 3.48 1.04; C 8.36 6.98 1.57; O 8.06 6.66 0.20"}}, {"copies": 13, "per_nm²": 12.9, "mean_of_all_copies_eV": {"rev-vdW-DF2": 0.96, "r²SCAN+rVV10": 0.98, "optB88-vdW": 0.81, "RPBE": 1.99}, "in_rev-vdW-DF2": {"copies_by_their_bonds": {"O to 1 Si": 6, "O to 2 Mo and 1 Si": 3, "O to 1 Mo and 1 Si": 2, "O to 2 Mo": 1, "O to 2 Si": 1}, "bonds_to_the_slab_Å": {"O–Mo": "2.06 to 2.53", "O–Si": "1.72 to 1.90"}, "to_the_nearest_other_copy_Å": "2.51 to 2.79", "mean_bader_charge_e": -0.79, "work_function_eV": 2.44, "largest_move_of_a_slab_atom_Å": 1.38, "the_last_copy_is_bonded": "O to 1 Si", "the_last_copy's_wavenumbers_cm-1": "242 255 287 323 402 455 1029 1122 1147 1418 1450 1483 2954 2999 3067", "structure_Å": "C 3.10 4.73 3.99; O 3.50 4.83 2.64; C 8.16 7.99 1.67; O 9.42 8.15 1.01; C 8.32 2.50 2.90; O 8.46 2.44 1.50; C 5.64 10.00 2.05; O 5.47 9.36 0.81; C 3.92 1.11 1.30; O 3.32 1.64 0.11; C 1.31 6.69 2.86; O 1.74 6.42 1.50; C 1.37 3.09 1.72; O 1.39 3.22 0.30; C -1.06 9.89 3.84; O -0.81 10.34 2.53; C 1.82 9.76 3.56; O 1.47 9.25 2.30; C 6.40 5.69 3.14; O 6.22 5.63 1.74; C 4.30 7.56 2.36; O 4.17 6.92 1.09; C 9.13 5.14 1.70; O 9.45 5.18 0.29; C 5.36 2.83 3.17; O 5.87 3.11 1.89"}}, {"copies": 14, "per_nm²": 13.9, "mean_of_all_copies_eV": {"rev-vdW-DF2": 1.24, "r²SCAN+rVV10": 1.26, "optB88-vdW": 1.09, "RPBE": 2.32}, "in_rev-vdW-DF2": {"copies_by_their_bonds": {"O to 1 Si": 7, "O to 2 Mo": 3, "O to 1 Mo and 1 Si": 2, "O to 2 Mo and 1 Si": 2}, "bonds_to_the_slab_Å": {"O–Mo": "2.06 to 2.45", "O–Si": "1.68 to 1.75"}, "to_the_nearest_other_copy_Å": "2.37 to 2.71", "mean_bader_charge_e": -0.76, "work_function_eV": 2.54, "largest_move_of_a_slab_atom_Å": 1.66, "the_last_copy_is_bonded": "O to 2 Mo", "the_last_copy's_wavenumbers_cm-1": "182 343 366 424 458 569 1036 1134 1155 1439 1471 1527 3064 3129 3175", "structure_Å": "C 0.97 7.04 3.28; O 1.29 6.58 1.99; C 8.24 8.44 1.62; O 9.57 8.42 1.12; C 8.50 2.76 3.27; O 8.14 2.35 1.98; C 0.66 3.55 1.39; O 1.04 3.39 0.04; C 6.31 6.59 3.42; O 6.21 6.57 2.02; C 2.94 4.91 3.35; O 3.57 4.99 2.09; C 5.62 3.76 3.48; O 6.19 4.07 2.23; C 5.79 9.65 2.13; O 5.52 9.29 0.78; C 9.71 0.14 3.94; O 10.10 0.59 2.66; C 3.68 7.91 2.20; O 3.05 8.15 0.93; C 5.43 1.90 1.15; O 6.41 1.98 0.13; C 2.55 -0.06 3.91; O 2.32 -0.48 2.59; C 2.99 2.08 2.02; O 2.85 1.97 0.62; C 8.86 5.68 2.13; O 9.01 5.79 0.73"}}], "denser_layers": "The search stopped once further copies bound over 3.5 eV more weakly than a lone one on PET-MAD. ", "lower_structures": ["In rev-vdW-DF2, with 12 in the cell, a start in which one of the slab's atoms left its site ended 0.75 eV a cell lower, so that layer is at best metastable.", "In rev-vdW-DF2, with 14 in the cell, a start in which one of the slab's atoms left its site ended 9.39 eV a cell lower, so that layer is at best metastable."], "whether_the_methods_agree_on_further_copies": {"margin_eV": 0.05, "on_each_member's_sign": {"agree": 3, "disagree": 3}, "on_each_pair's_order": {"agree": 14, "disagree": 0, "too_close_to_tell": 1}}, "doubts": ["Some of these results are doubtful; see the notes after them."], "notes_on_the_results": {"doubts": ["With 10, 12, 13, 14 in the cell, atoms of the slab move by up to 1.7 Å, which the listed structures don't show. So those energies include a lifting of atoms or a rebuilding of the face, which wasn't searched for itself. They can lie several eV a cell above the lowest, so no further copy's energy is listed between such a row and the next."]}, "run_times": ["a search for a fragment's layers with the learned potential PET-MAD (124 atoms): 6,947 s on 16 vCPUs (Intel Xeon).", "anneals by molecular dynamics, and relaxations with a learned potential, and not DFT, 10 runs (59 to 124 atoms): 109 to 163 s each on one shared H100.", "relaxations with a learned potential, and not DFT, 10 runs (59 to 124 atoms): 1 to 6 s each on one shared H100.", "rev-vdW-DF2 relaxation of a slab in our DFT code, 42 runs (54 to 124 atoms): 20 to 1,121 s each on 16 vCPUs (AMD EPYC, Intel Xeon).", "rev-vdW-DF2 single point on a slab in our DFT code, with a search for lower electronic states, 12 runs (54 to 124 atoms): 17 to 988 s each on 16 vCPUs (AMD EPYC, Intel Xeon).", "r²SCAN+rVV10 single point on a slab in our DFT code, with a search for lower electronic states, 11 runs (54 to 124 atoms): 51 to 358 s each on 16 vCPUs (AMD EPYC, Intel Xeon).", "optB88-vdW single point on a slab in our DFT code, with a search for lower electronic states, 11 runs (54 to 124 atoms): 35 to 120 s each on 16 vCPUs (AMD EPYC, Intel Xeon).", "RPBE single point on a slab in our DFT code, with a search for lower electronic states, 11 runs (54 to 124 atoms): 27 to 126 s each on 16 vCPUs (AMD EPYC, Intel Xeon).", "rev-vdW-DF2 force constants of an adsorbate by finite differences in our DFT code, 10 runs (59 to 124 atoms): 302 to 750 s each on 16 vCPUs (AMD EPYC, Intel Xeon)."]}